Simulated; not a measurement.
{"formula": "SrGa2O4", "space_group": "P2_1/c", "property": "pair of antisites", "of": {"defect": "Ga and Sr on each other's sites", "ends_as": "another defect, in which an exchanged atom lies far from the site that it was given", "charge": 0}, "method": {"name": "r²SCAN supercell, relaxed in a fixed cell", "program": "dft", "known_error": "It wasn't checked against measurement; in our tests larger cells changed it by up to 0.52 eV, and may change it by more where the two atoms aren't neighbours or leave their sites."}, "notes": ["Two nearby atoms of unlike elements, from among Ga and Sr, were exchanged in a supercell of 112 atoms that repeats every 12.3 Å, and all atoms were relaxed in the fixed cell.", "Only the neutral defect was calculated, though in a crystal with a gap a charged one may cost less.", "An element's sites are numbered in the order in which the structure lists them.", "The remaining notes are on the crystal's structure and ground state.", "The gap in r²SCAN is typically 20 to 30% too narrow, by our tests."], "caution": "Some of these results are doubtful; see the notes after them.", "values": {"energy_to_exchange_two_nearby_atoms_eV": 3.82}, "structure": {"cell": {"a": 8.387, "b": 8.99, "c": 10.687, "beta": 93.98}, "sites": [["Sr", "4e", 0.0041, 0.2119, 0.3692], ["Sr", "4e", 0.4639, 0.7374, 0.151], ["Ga", "4e", 0.1777, 0.0559, 0.1402], ["Ga", "4e", 0.2201, 0.5645, 0.3697], ["Ga", "4e", 0.2945, 0.1078, 0.6206], ["Ga", "4e", 0.3043, 0.5948, 0.8901], ["O", "4e", 0.0212, 0.0114, 0.8203], ["O", "4e", 0.1524, 0.2439, 0.076], ["O", "4e", 0.2173, 0.5647, 0.0419], ["O", "4e", 0.2261, 0.7495, 0.2926], ["O", "4e", 0.2594, 0.5859, 0.5395], ["O", "4e", 0.2829, 0.0792, 0.2983], ["O", "4e", 0.3516, 0.0585, 0.7859], ["O", "4e", 0.4903, 0.161, 0.5669]], "relaxed_in": "r²SCAN", "starting_structure": "a calculated one from the Materials Project"}, "ground_state": {"method": "r²SCAN", "program": "dft", "energy_above_hull_meV_per_atom": 0, "magnetic_order": "none"}, "notes_on_the_results": {"notes": ["The cheapest pair is Ga2–Sr2 (3.57 Å), whose exchange takes 3.82 eV.", "The exchanged Sr ends 1.7 Å from the site that it was given, so the energy is that of what the swap turns into, and not of a plain pair of antisites. The distances that shorten by 0.4 Å or more, to under 3.6 Å, are 1 Sr–Sr from 3.98 to 3.57 Å, 1 O–Sr from 2.85 to 2.41 Å, 2 Ga–O from 2.58 to 1.90 Å, 1 O–Sr from 4.61 to 2.63 Å, 1 O–Sr from 3.50 to 2.64 Å, 1 O–Sr from 3.73 to 2.65 Å and 18 more, which may include new bonds. In all, 1 Ga, 1 Sr and 2 O move by 0.7 to 1.7 Å.", "The crystal's gap in r²SCAN is 3.85 eV, and the swap leaves 8.0 electrons in it, about 0.5 eV above the valence band, and 2.0 electrons in it, about 1.0 eV above the valence band. Further filled levels lie up to about 0.2 eV above the valence band.", "One Sr lies 6.6 Å away, about as far as the supercell reaches, yet its bond to one O, which is 5.5 Å from the defect, goes from 2.85 to 2.98 Å. So the distortion may be that of the defect and its copies together, and a lone one's may differ. A learned potential (PET-OMat) gave DFT its first guesses, and found no other low minimum by pushing the atoms around this pair, leaving aside any in which it goes back. Also relaxed: Ga4–Sr2 (3.27 Å), 0.05 eV higher; Ga1–Sr1 (3.45 Å), 0.05 eV higher; Ga3–Sr1 (3.62 Å), 0.11 eV higher; Ga4–Sr1 (3.73 Å), 0.20 eV higher; Ga2–Sr2 (3.98 Å), 0.24 eV higher; Ga3–Sr2 (3.36 Å), 0.26 eV higher; Ga3–Sr1 (3.82 Å), 0.29 eV higher; Ga1–Sr2 (3.73 Å), 0.43 eV higher; Ga3–Sr2 (3.83 Å), 0.45 eV higher; Ga4–Sr1 (4.05 Å) from its first guess, 0.48 eV higher; Ga4–Sr2 (3.33 Å), 0.59 eV higher; Ga1–Sr2 (3.97 Å), 0.59 eV higher; and 4 more. Further pairs were relaxed only with that potential, which puts Ga4–Sr1 (3.92 Å), Ga1–Sr1 (3.25 Å), Ga3–Sr1 (4.06 Å) and 2 more higher, though it can misrank them."]}, "run_times": {"this_property": ["The learned potential PET-OMat, relaxations of a supercell with an antisite pair (112 atoms, 21 defect positions): 4.5 min on 16 vCPUs (AMD EPYC).", "r²SCAN relaxation in a fixed cell, 18 runs (112 atoms, 9 k-points): from 47 s (5 steps) to 5.9 min (18 steps) on 16 vCPUs, summing to 43 min.", "r²SCAN single point, 40 runs: from 18 s (56 atoms, 18 k-points) to 5.2 min (112 atoms, 9 k-points, spin-polarised) on 16 vCPUs, summing to 95 min.", "Together these used 38 vCPU-hours.", "Its runs, timed or not, include those on the perfect crystal."]}}